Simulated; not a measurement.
{"formula": "MgPd12Au3", "space_group": "P4/mmm", "property": "magnetic ground state among collinear orders", "method": {"name": "r²SCAN", "program": "dft", "known_error": "On metals with no moment on V to Ni or in an f shell in our tests, it told rightly whether a magnet has a net moment or is an antiferromagnet in 4 of 7, gave moments to 7 of 18 that have no magnetic order, and made weak magnets' moments several times too large. Its competing phases and elements may have used any of our builds. Put on one zero, their energies agreed within 0.13 meV per atom in nine of ten, but about one magnetic run in fifty ended in another state."}, "notes": ["The moments are spins alone, and a site's is that within a sphere whose radius is about 0.4 of its atom's shortest bond.", "A label such as Pd1 counts that element's sites, in the structure's order.", "The values with spin–orbit coupling rest on a further run, with no atom moved and the spins started along c. All the others leave it out.", "This is the lowest state found from 11 collinear starts.", "r²SCAN can give a metal moments that are too large, or that the real one lacks, and can choose the wrong order."], "values": {"magnetic_order": "ferromagnetic", "kind_of_order_is_decided_in_this_method": true, "net_moment_μB_per_formula_unit": 1.21, "magnetisation_T": 0.057, "site_moments_μB": {"Pd1": 0.07, "Pd2": 0.16, "Pd3": 0.09, "Pd4": 0.08, "Pd5": 0.13}, "spin_polarisation_at_fermi_level_percent": -17, "with_spin_orbit": {"sizes_of_spin_moments_μB": {"Pd": 0.06}, "net_spin_moment_μB_per_formula_unit": 0.67}, "without_it_on_the_same_k_points": {"sizes_of_spin_moments_μB": {"Pd": 0.09}, "net_spin_moment_μB_per_formula_unit": 1.07}}, "structure": {"cell": {"a": 3.95, "c": 15.832}, "sites": [["Mg", "1a", 0, 0, 0], ["Pd", "1c", 0.5, 0.5, 0], ["Pd", "1d", 0.5, 0.5, 0.5], ["Pd", "2h", 0.5, 0.5, 0.248], ["Pd", "4i", 0, 0.5, 0.1221], ["Pd", "4i", 0, 0.5, 0.3743], ["Au", "1b", 0, 0, 0.5], ["Au", "2g", 0, 0, 0.2484]], "relaxed_in": "r²SCAN", "starting_structure": "a calculated one from the Alexandria database"}, "ground_state": {"method": "r²SCAN", "program": "dft", "energy_above_hull_meV_per_atom": 10}, "notes_on_the_results": {"notes": ["The polarisation is averaged over about 0.1 eV, and is negative since it favours the minority spin."]}}